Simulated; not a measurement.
{"formula": "C9H12ClCuN5O6", "space_group": "P-1", "property": "electric field gradients and quadrupole couplings", "method": {"name": "r²SCAN+rVV10", "program": "dft", "known_error": "In our tests on 74 crystals, none a known magnet or with a U, 83 quadrupole couplings lay typically 10% from the measured ones, but small ones can be far off, and in four salts with nearly degenerate d orbitals Fe's Mössbauer splittings were mostly 1.6 to 3 times too large."}, "notes": ["The gradients are for atoms at rest. Vzz is the tensor's principal value of largest size. A coupling is the size of eQVzz/h, for the isotope's tabulated quadrupole moment Q (Stone, IAEA, INDC(NDS)-0833, 2021). A site's number counts its element's sites in the structure's order.", "The gradients are those of the magnetic state, whose order, uneven filling of the orbitals or slight distortion can give a site a gradient or an asymmetry that the structure's symmetry forbids. Where it makes a site's atoms differ, the largest is given. An NQR line leaves out the hyperfine field of that order, which would split it.", "Our tests had no ²H, and no ¹⁴N in a molecule. Where water or a CH₃, NH₃ or NH₄ group turns, a measured coupling is an average, and can be far smaller.", "The remaining notes are on the crystal's structure and ground state.", "Without a U, the gap in r²SCAN+rVV10 of a compound with moments on an open d shell can be several times too narrow.", "r²SCAN+rVV10 can choose the wrong magnetic order, or give one to a crystal that really has none."], "caution": "Some of these results are doubtful; see the notes after them.", "values": {"sites": {"Cu1": {"Vzz_1e21_V_per_m2": -12.1, "asymmetry": 0.29, "Vzz_axis": "at 87° to its shortest bond (to O)", "isotope": "63Cu", "quadrupole_coupling_size_MHz": 64.4, "highest_NQR_line_MHz": 32.7}, "Cu2": {"Vzz_1e21_V_per_m2": -12.7, "asymmetry": 0.29, "Vzz_axis": "at 86° to its shortest bond (to O)", "isotope": "63Cu", "quadrupole_coupling_size_MHz": 67.8, "highest_NQR_line_MHz": 34.4}, "C1": {"Vzz_1e21_V_per_m2": -2.43, "asymmetry": 0.13}, "C2": {"Vzz_1e21_V_per_m2": 3.65, "asymmetry": 0.34}, "C3": {"Vzz_1e21_V_per_m2": 2.28, "asymmetry": 0.49}, "C4": {"Vzz_1e21_V_per_m2": -3.78, "asymmetry": 0.52}, "C5": {"Vzz_1e21_V_per_m2": 2.73, "asymmetry": 0.33}, "C6": {"Vzz_1e21_V_per_m2": 3.13, "asymmetry": 0.13}, "C7": {"Vzz_1e21_V_per_m2": 3.21, "asymmetry": 0.06}, "C8": {"Vzz_1e21_V_per_m2": 2.84, "asymmetry": 0.33}, "C9": {"Vzz_1e21_V_per_m2": -2.61, "asymmetry": 0.17}, "O1": {"Vzz_1e21_V_per_m2": -12.6, "asymmetry": 0.86, "isotope": "17O", "quadrupole_coupling_size_MHz": 7.82, "highest_NQR_line_MHz": 2.12}, "O2": {"Vzz_1e21_V_per_m2": -12.2, "asymmetry": 0.67, "isotope": "17O", "quadrupole_coupling_size_MHz": 7.54, "highest_NQR_line_MHz": 2.11}, "O3": {"Vzz_1e21_V_per_m2": -12.5, "asymmetry": 0.88, "isotope": "17O", "quadrupole_coupling_size_MHz": 7.75, "highest_NQR_line_MHz": 2.09}, "O4": {"Vzz_1e21_V_per_m2": 20.7, "asymmetry": 0.99, "isotope": "17O", "quadrupole_coupling_size_MHz": 12.8, "highest_NQR_line_MHz": 3.39}, "O5": {"Vzz_1e21_V_per_m2": 21.1, "asymmetry": 0.93, "isotope": "17O", "quadrupole_coupling_size_MHz": 13.1, "highest_NQR_line_MHz": 3.5}, "O6": {"Vzz_1e21_V_per_m2": 22.3, "asymmetry": 0.68, "isotope": "17O", "quadrupole_coupling_size_MHz": 13.8, "highest_NQR_line_MHz": 3.86}, "N1": {"Vzz_1e21_V_per_m2": 6.32, "asymmetry": 0.98, "isotope": "14N", "quadrupole_coupling_size_MHz": 3.12, "highest_NQR_line_MHz": 3.11}, "N2": {"Vzz_1e21_V_per_m2": -5.78, "asymmetry": 0.69, "isotope": "14N", "quadrupole_coupling_size_MHz": 2.86, "highest_NQR_line_MHz": 2.64}, "N3": {"Vzz_1e21_V_per_m2": -10.4, "asymmetry": 0.79, "isotope": "14N", "quadrupole_coupling_size_MHz": 5.16, "highest_NQR_line_MHz": 4.89}, "N4": {"Vzz_1e21_V_per_m2": 6.59, "asymmetry": 0.87, "isotope": "14N", "quadrupole_coupling_size_MHz": 3.25, "highest_NQR_line_MHz": 3.15}, "N5": {"Vzz_1e21_V_per_m2": 0.6, "asymmetry": 0.31, "isotope": "14N", "quadrupole_coupling_size_MHz": 0.295, "highest_NQR_line_MHz": 0.244}, "H1": {"Vzz_1e21_V_per_m2": 2.59, "asymmetry": 0.1, "isotope": "2H", "quadrupole_coupling_size_MHz": 0.179, "highest_NQR_line_MHz": 0.139}, "H2": {"Vzz_1e21_V_per_m2": 2.83, "asymmetry": 0.1, "isotope": "2H", "quadrupole_coupling_size_MHz": 0.196, "highest_NQR_line_MHz": 0.152}, "H3": {"Vzz_1e21_V_per_m2": 2.99, "asymmetry": 0.15, "isotope": "2H", "quadrupole_coupling_size_MHz": 0.207, "highest_NQR_line_MHz": 0.162}, "H4": {"Vzz_1e21_V_per_m2": 3.39, "asymmetry": 0.12, "isotope": "2H", "quadrupole_coupling_size_MHz": 0.234, "highest_NQR_line_MHz": 0.183}, "H5": {"Vzz_1e21_V_per_m2": 3.92, "asymmetry": 0.1, "isotope": "2H", "quadrupole_coupling_size_MHz": 0.271, "highest_NQR_line_MHz": 0.21}, "H6": {"Vzz_1e21_V_per_m2": 2.77, "asymmetry": 0.08, "isotope": "2H", "quadrupole_coupling_size_MHz": 0.192, "highest_NQR_line_MHz": 0.147}, "H7": {"Vzz_1e21_V_per_m2": 2.82, "asymmetry": 0.07, "isotope": "2H", "quadrupole_coupling_size_MHz": 0.195, "highest_NQR_line_MHz": 0.15}, "H8": {"Vzz_1e21_V_per_m2": 4.13, "asymmetry": 0.09, "isotope": "2H", "quadrupole_coupling_size_MHz": 0.285, "highest_NQR_line_MHz": 0.22}, "H9": {"Vzz_1e21_V_per_m2": 3.62, "asymmetry": 0.11, "isotope": "2H", "quadrupole_coupling_size_MHz": 0.25, "highest_NQR_line_MHz": 0.194}, "H10": {"Vzz_1e21_V_per_m2": 2.86, "asymmetry": 0.04, "isotope": "2H", "quadrupole_coupling_size_MHz": 0.198, "highest_NQR_line_MHz": 0.15}, "H11": {"Vzz_1e21_V_per_m2": 2.74, "asymmetry": 0.07, "isotope": "2H", "quadrupole_coupling_size_MHz": 0.189, "highest_NQR_line_MHz": 0.146}, "H12": {"Vzz_1e21_V_per_m2": 2.87, "asymmetry": 0.08, "isotope": "2H", "quadrupole_coupling_size_MHz": 0.199, "highest_NQR_line_MHz": 0.153}, "Cl": {"Vzz_1e21_V_per_m2": 34.4, "asymmetry": 0.2, "isotope": "35Cl", "quadrupole_coupling_size_MHz": 67.9, "highest_NQR_line_MHz": 34.2}}}, "structure": {"cell": {"a": 6.745, "b": 6.991, "c": 15.762, "alpha": 85.49, "beta": 86.89, "gamma": 65.42}, "sites": [["Cu", "1a", 0, 0, 0], ["Cu", "1d", 0.5, 0, 0], ["C", "2i", 0.0492, 0.1445, 0.8178], ["C", "2i", 0.06, 0.214, 0.6361], ["C", "2i", 0.0643, 0.234, 0.544], ["C", "2i", 0.0607, 0.2636, 0.3683], ["C", "2i", 0.1314, 0.7086, 0.5866], ["C", "2i", 0.1276, 0.7249, 0.4985], ["C", "2i", 0.254, 0.2099, 0.4967], ["C", "2i", 0.2542, 0.2226, 0.4087], ["C", "2i", 0.3808, 0.1216, 0.8156], ["O", "2i", 0.1253, 0.6572, 0.9318], ["O", "2i", 0.2768, 0.9218, 0.0525], ["O", "2i", 0.2733, 0.3462, 0.0526], ["O", "2i", 0.42, 0.7274, 0.7455], ["O", "2i", 0.413, 0.5994, 0.286], ["O", "2i", 0.4622, 0.5191, 0.1535], ["N", "2i", 0.1198, 0.1009, 0.8959], ["N", "2i", 0.2101, 0.16, 0.7654], ["N", "2i", 0.2295, 0.1841, 0.6781], ["N", "2i", 0.3278, 0.0868, 0.8945], ["N", "2i", 0.4852, 0.4621, 0.2329], ["H", "2i", 0.0934, 0.773, 0.3333], ["H", "2i", 0.1099, 0.8344, 0.2012], ["H", "2i", 0.185, 0.542, 0.9766], ["H", "2i", 0.1407, 0.3332, 0.0752], ["H", "2i", 0.2488, 0.6345, 0.893], ["H", "2i", 0.279, 0.6749, 0.6204], ["H", "2i", 0.2749, 0.7042, 0.4615], ["H", "2i", 0.3381, 0.779, 0.0776], ["H", "2i", 0.3386, 0.3872, 0.0978], ["H", "2i", 0.4012, 0.1803, 0.53], ["H", "2i", 0.3998, 0.2035, 0.371], ["H", "2i", 0.4668, 0.8781, 0.2081], ["Cl", "2i", 0.0593, 0.2836, 0.2576]], "relaxed_in": "r²SCAN+rVV10", "starting_structure": "a measured one from the Crystallography Open Database"}, "ground_state": {"method": "r²SCAN+rVV10", "program": "dft", "energy_above_hull_meV_per_atom": 378, "magnetic_order": "ferrimagnetic"}, "notes_on_the_results": {"notes": ["By Löwdin's projections, Cu1's d orbitals hold 9.28 electrons, and dxy + dx²−y² − (dxz + dyz)/2 − dz² is −0.59, with z along the axis of Vzz; Cu2's d orbitals hold 9.28 electrons, and dxy + dx²−y² − (dxz + dyz)/2 − dz² is −0.60, with z along the axis of Vzz. These counts move charge from anions to cations, so they compare only between sites with like neighbours, and to about 0.03 electron. A positive imbalance makes Vzz more positive, but uneven p orbitals, which aren't counted, often outweigh it.", "Where the asymmetry is near 1, Vzz's sign and axis say little.", "The remaining notes are on the crystal's structure and ground state.", "Its opposed Cu moments are equal, as in an antiferromagnet, and it counts as ferrimagnetic only because no symmetry relates their sites."]}, "run_times": {"this_property": ["r²SCAN+rVV10 single point with electric field gradients (68 atoms, 60 k-points, spin-polarised): 2.2 min on 16 vCPUs (AMD EPYC).", "r²SCAN+rVV10 single point (68 atoms, 60 k-points, spin-polarised): 2.5 min on 16 vCPUs (AMD EPYC).", "Together these used 76 vCPU-minutes."]}}